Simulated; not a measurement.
{"formula": "Al2SnO5", "space_group": "Cmcm", "property": "Mössbauer parameters", "of": {"nucleus": "119Sn"}, "method": {"name": "r²SCAN", "program": "dft", "known_error": "In our tests its isomer shifts missed 27 measured ones by 0.12 mm/s on average, and its splittings were typically a quarter off, and too large for tin(II)."}, "notes": ["The parameters are for atoms at rest. Velocities are for the γ ray of 23.87 keV. The splitting has the sign of eQVzz, for the excited level's tabulated quadrupole moment Q of −132 mb (Stone, IAEA, INDC(NDS)-0833, 2021).", "The isomer shift is against CaSnO₃ or SnO₂, from the density at the nucleus by a straight line that is fitted to the measured shifts of 27 sites. How well it ranks similar crystals hasn't been tested.", "Spin–orbit coupling is left out, which can move the gradients at and beside Sn. In our tests it moved some heavy elements' by next to nothing, and Bi's in Bi₂Se₃ by over half.", "The remaining notes are on the crystal's structure and ground state.", "The gap in r²SCAN is typically 20 to 30% too narrow, by our tests."], "values": {"sites": {"Sn": {"isomer_shift_mm_per_s": 0.1, "quadrupole_splitting_mm_per_s": -0.3, "Vzz_1e21_V_per_m2": 3.46, "asymmetry": 0.6, "Vzz_axis": "along a"}}}, "structure": {"cell": {"a": 3.637, "b": 9.571, "c": 10.057}, "sites": [["Al", "8f", 0, 0.1361, 0.0528], ["Sn", "4c", 0, 0.8133, 0.25], ["O", "4c", 0, 0.2226, 0.25], ["O", "8f", 0, 0.0435, 0.6097], ["O", "8f", 0, 0.3102, 0.5659]], "relaxed_in": "r²SCAN", "starting_structure": "a calculated one from the Alexandria database"}, "ground_state": {"method": "r²SCAN", "program": "dft", "energy_above_hull_meV_per_atom": 98, "magnetic_order": "none"}, "notes_on_the_results": {"notes": ["By Löwdin's projections, Sn's valence shell holds 0.77 s and 1.41 p electrons, of which the p orbital along the axis of Vzz holds 0.48 electrons, and the two across it 0.47 each on average. These counts move charge from anions to cations, so they compare only between sites with like neighbours, and to about 0.03 electron. In our tests an imbalance of under 0.2 electron followed the gradient poorly. In a few test crystals an s electron was worth about +3.6 mm/s of shift, and a p electron −0.4."]}, "run_times": {"this_property": ["r²SCAN single point with electric field gradients (16 atoms, 240 k-points): 12 s on 4 vCPUs (AMD EPYC).", "r²SCAN single point (16 atoms, 240 k-points): 23 s on 4 vCPUs (AMD EPYC).", "Together these used 2.3 vCPU-minutes."]}}